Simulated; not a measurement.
{"formula": "BaLaGaO4", "space_group": "P2_12_12_1", "property": "second-order optical susceptibility", "method": {"name": "r²SCAN perturbation theory to third order, for the electrons at low frequency with the ions held", "program": "The DFT code, with our own scripts for the figures over directions", "known_error": "In our tests on 17 crystals with gaps over 1.5 eV in r²SCAN, a main entry was typically 15% from the one measured with infrared light and at worst 3 times it, in NaNO₂, and small entries were far rougher."}, "notes": ["The response has local fields but no excitons, and keeps r²SCAN's own gap, which is about 4.7 eV on its k-mesh, though a mesh can miss the band edges.", "d is half of χ⁽²⁾, in Voigt's notation with x, y and z along a, b and c. Symmetry, and Kleinman's at low frequency, gives the entries that aren't listed, and all change sign in the inverted crystal.", "A powder's d is Kurtz and Perry's root mean square over orientations, which ignores phase matching. The largest d is a size, without its sign.", "Miller's ratio is the powder's d over the cube of the mean linear susceptibility.", "The remaining notes are on the crystal's structure and ground state.", "The gap in r²SCAN is typically 20 to 30% too narrow, by our tests."], "structure": {"cell": {"a": 5.913, "b": 7.264, "c": 10.011}, "sites": [["Ba", "4a", 0.0096, 0.0812, 0.4206], ["La", "4a", 0.0146, 0.2469, 0.7997], ["Ga", "4a", 0.0143, 0.5317, 0.4158], ["O", "4a", 0.0016, 0.4007, 0.5746], ["O", "4a", 0.1474, 0.7516, 0.4633], ["O", "4a", 0.2416, 0.4421, 0.3044], ["O", "4a", 0.2456, 0.9879, 0.1808]], "relaxed_in": "r²SCAN", "starting_structure": "a measured one from the Crystallography Open Database"}, "values": {"powder_d_pm_per_V": 0.61, "largest_d_with_pump_and_harmonic_polarised_alike_pm_per_V": 0.83, "light_polarised_for_that_d": "at θ = 55° from z and φ = 45° from x", "d_pm_per_V": {"d14": -0.72}, "refractive_indices_for_light_polarised": {"along a": 1.994, "along b": 2.022, "along c": 2.014}, "miller_ratio_pm_per_V": 0.022}, "ground_state": {"method": "r²SCAN", "program": "dft", "energy_above_hull_meV_per_atom": 0, "magnetic_order": "none"}, "run_times": {"this_property": ["r²SCAN DFPT Raman tensors and χ⁽²⁾ with their ground state (28 atoms, 18 k-points, 60-point k-mesh for the density and further k-points of its own for the field's response): 2.4 min on 16 vCPUs (AMD EPYC)."]}}